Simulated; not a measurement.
{"formula": "Ba2MnCl6", "space_group": "P2_1/c", "property": "magnetic ground state among collinear orders", "method": {"name": "r²SCAN+U+rVV10 (U = 1.7 eV on Mn)", "program": "dft", "known_error": "On oxides and halides with a U in our tests, it told rightly whether a magnet has a net moment or is an antiferromagnet in 158 of 184, missed measured ordered moments by 0.3 μB on average, and gave an order to 10 of 11 that really have none. Its competing phases and elements may have used any of our builds. Put on one zero, their energies agreed within 0.13 meV per atom in nine of ten, but about one magnetic run in fifty ended in another state."}, "notes": ["The moments are spins alone, and a site's is that within a sphere whose radius is about 0.4 of its atom's shortest bond.", "In our tests on five chlorides and bromides, the gap in r²SCAN with a U was up to 1.5 eV too narrow."], "caution": "Some of these results are doubtful; see the notes after them.", "structure": {"cell": {"a": 6.53, "b": 7.963, "c": 11.389, "beta": 122.87}, "sites": [["Ba", "4e", 0.2865, 0.1037, 0.7406], ["Mn", "2a", 0, 0, 0], ["Cl", "4e", 0.1653, 0.0219, 0.2548], ["Cl", "4e", 0.207, 0.7087, 0.0494], ["Cl", "4e", 0.3698, 0.1629, 0.0448]], "relaxed_in": "r²SCAN+U+rVV10 (U = 1.7 eV on Mn)", "starting_structure": "a calculated one from the Alexandria database"}, "values": {"magnetic_order": "antiferromagnetic", "kind_of_order_is_decided_in_this_method": true, "net_moment_μB_per_formula_unit": 0.0, "site_moments_μB": {"Mn": [4.46, -4.46]}, "list_of_orders": [{"order": "the ground state's order (spins opposed in none of the Mn–Mn pairs at 6.53 Å and all at 6.95 Å)", "energy_meV_per_magnetic_atom": -0.6}, {"order": "spins opposed in none of the Mn–Mn pairs at 6.53 Å and half at 6.95 Å", "energy_meV_per_magnetic_atom": -0.4}, {"order": "spins opposed in all of the Mn–Mn pairs at 6.53 Å and half at 6.95 Å", "energy_meV_per_magnetic_atom": -0.3}, {"order": "spins opposed in all of the Mn–Mn pairs at 6.53 Å and all at 6.95 Å", "energy_meV_per_magnetic_atom": -0.3}, {"order": "parallel spins", "energy_meV_per_magnetic_atom": 0}]}, "ground_state": {"method": "r²SCAN+U+rVV10", "program": "dft", "energy_above_hull_meV_per_atom": 4}, "notes_on_the_results": {"notes": ["By their coarse meshes of k-points, the list's energies can be several meV off.", "The lowest orders that were compared lie within 1 meV per magnetic atom of each other, so in this method the crystal would order only below about 10 K, if at all, unless other pairs of spins couple more strongly.", "Spins are parallel out to 6.53 Å, and opposed in all of the Mn–Mn pairs at 6.95 Å and in all at 7.11 Å. The spins form alternating (001) layers, 4.8 Å apart. With its spins parallel, the net moment is 5.00 μB per formula unit, which counts the spin outside the spheres too.", "This is the lowest state found from six collinear starts. The list's distances and energies, per Mn, are from rougher runs with fewer k-points, on the structure relaxed from parallel spins. With the full k-points, and relaxed only where that promised a gain, this state lies 0.6 meV per Mn below parallel spins. Relaxing this order promised next to no gain, so its structure is the one to which the parallel start relaxed. The list leaves out further states, from −0.2 up."]}}